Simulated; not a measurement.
{"formula": "YMo2Fe5Co5", "space_group": "P-1", "property": "plasma frequency and Fermi velocity", "method": {"name": "r²SCAN", "program": "The DFT code and BoltzTraP2 26.3.1", "known_error": "In our tests on 28 metals, its plasma frequencies missed the measured ones by 13% in the median and were mostly too high, most of all in the magnets Fe and FeSn, at 1.7 and 2.6 times the measured."}, "notes": ["BoltzTraP2 interpolated the bands from 15835 irreducible k-points. The sums over the Fermi surface are at 300 K, without spin–orbit coupling. The plasma frequency is Drude's, unscreened. All electrons are taken to have one mean free path λ, which isn't calculated. Correlations that make electrons heavier are left out.", "These are the figures of the magnetic order that is given, and can change much with that order.", "The remaining notes are on the crystal's structure and ground state.", "r²SCAN puts the magnetic metals Cr, Fe and Co too low in energy beside many of their compounds, so one that has been made can seem unstable, most of all where that element is among its competing phases.", "r²SCAN can give a metal moments that are too large, or that the real one lacks, and can choose the wrong order."], "structure": {"cell": {"a": 4.727, "b": 6.502, "c": 6.456, "alpha": 82.69, "beta": 68.58, "gamma": 69.07}, "sites": [["Y", "1a", 0, 0, 0], ["Mo", "2i", 0.3599, 0.6377, 0.6401], ["Fe", "1b", 0, 0, 0.5], ["Fe", "1e", 0.5, 0.5, 0], ["Fe", "1f", 0.5, 0, 0.5], ["Fe", "2i", 0.0038, 0.3585, 0.6438], ["Co", "1c", 0, 0.5, 0], ["Co", "2i", 0.2708, 0.2287, 0.2268], ["Co", "2i", 0.4981, 0.782, 0.218]], "relaxed_in": "r²SCAN", "starting_structure": "a calculated one from the Materials Project"}, "values": {"plasma_frequency_eV": 2.47, "rms_fermi_velocity_1e5_m_per_s": 1.98, "resistivity_times_mean_free_path_1e-16_ohm_m2": 18.6, "lowest_plasma_frequency_eV": 2.33, "highest_plasma_frequency_eV": 2.56, "resistivity_times_mean_free_path_along_best_axis_1e-16_ohm_m2": 16.8, "resistivity_times_mean_free_path_along_worst_axis_1e-16_ohm_m2": 20.4, "spin_polarisation_of_current_percent": 42}, "ground_state": {"method": "r²SCAN", "program": "dft", "energy_above_hull_meV_per_atom": 181, "magnetic_order": "ferromagnetic"}, "notes_on_the_results": {"notes": ["The plasma frequency is 2.56 eV at 11° from the normal to the ac plane, 2.50 at 17° from the normal to the ab plane and 2.33 at 13° from a, with a root mean square of 2.47.", "The resistivity times λ is 16.8 × 10⁻¹⁶ Ω m² at 21° from the normal to the ac plane, 18.8 at 16° from [10−1] and 20.4 at 24° from [101], with a harmonic mean of 18.6.", "The mean plasma frequency is 2.08 eV for the majority spin and 1.33 eV for the minority spin, which add in squares. In these sums the two spins have 0.32 and 0.47 states per eV and atom, with root-mean-square velocities of 2.63 and 1.38 × 10⁵ m/s. With one relaxation time, the current's spin polarisation is 42%, in favour of the majority spin."]}, "run_times": {"this_property": ["r²SCAN single point with band energies, 77 runs (13 atoms, 540 k-points, spin-polarised): from 57 s (bands at 304 k-points) to 2.2 min (bands at 337 k-points) on 16 vCPUs, summing to 1.8 h.", "BoltzTraP2, band interpolation and Boltzmann transport, 3 runs (13 atoms): from 7 s (16 bands, 246 irreducible k-points) to 21 s (17 bands, 1,826 irreducible k-points) on 4 vCPUs (AMD EPYC), summing to 37 s.", "BoltzTraP2, band interpolation and Boltzmann transport, 2 runs (13 atoms): 93 s (16 bands, 5,604 irreducible k-points) and 14 min (17 bands, 15,835 irreducible k-points) on 32 vCPUs.", "Together these used 38 vCPU-hours."]}}